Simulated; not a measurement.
{"material": "amorphous Y₀.₆B₀.₄O₀.₉₁N₀.₃₉ on GaN", "family": "amorphous insulators on GaN and silicon carbide", "design": {"channel": "GaN", "host": "Y", "guest": "B", "share": 0.4, "nitrogen": 0.3}, "what": "one periodic stack of amorphous Y₀.₆B₀.₄O₀.₉₁N₀.₃₉ and GaN(0001), with two interfaces", "formula": "Ga120Y30B20H18N142O51", "method": "Quenched from the melt with the learned potential PET-MAD, and partly relaxed in r²SCAN with the channel's inner planes held. The barriers use this stack's line-up, HSE06 edges for the channel, and dielectric-dependent PBE0 edges for the vibrating glass. The channel is two mirrored halves, whose backs are capped with hydrogen and face each other across a gap.", "check_against_measurements": {"summary": "Barriers for holes were compared with 18 photoemission values from three groups, mostly of simple oxides on GaN. A change of insulator within one group's values was 0.63 eV off, against 1.03 eV for predicting no change, but among the metal oxides alone it was hardly better than predicting no change. Barriers for electrons failed the same check (1.6 eV off, no better than no change), and oxynitrides, the interface's own dipole and the other properties are unchecked.", "properties": {"barrier for holes": {"bar": "missed, with an error in a change of 0.63 eV, where 0.5 was allowed and predicting no change gives 1.03", "least_change_taken_as_resolved": "0.65 eV"}}, "failed": {"barrier for electrons": "an error in a change of 1.63 eV, against a bar of 0.50 and 1.60 for predicting no change"}}, "known_limit": "Against 12 measured cases on GaN and SiC, ten of this method's conduction edges were within about 0.8 eV, as often high as low. MgO's was about 3 eV too low, and that of an oxide of Al and Ti 1.5 eV too high. So a change in the barrier for electrons between insulators was no better than predicting none.", "caveats": ["By our own rule, a cell is partly crystallised if its cations' strongest Bragg peak is over half a perfect crystal's. Glassy ones have 0.15 to 0.4 of it, and some lie between.", "The hybrid's gaps of these glasses can miss those of real films by about 2 eV either way. Silica's is 9.9 eV against a measured 8.9 (Afanas'ev and Stesmans, 2000), and MgO's barriers on GaN are 2.3 eV for holes and 0.1 for electrons, against a measured 1.2 and 2.8 (Supardan and colleagues, 2019)."], "quench_ps": 13.8, "partly_crystallised": false, "strongest_bragg_peak_of_the_cations": 0.152, "barriers_ev": {"electrons": 1.569, "holes": 0.143}, "r2scan_gap_at_one_k_point_ev": 1.236, "largest_force_left_ev_angstrom": 0.043, "structure_from_learned_potential": {"lattice_angstrom": [[9.567, 5.524, 0.0], [-9.567, 5.524, 0.0], [0.0, 0.0, 46.084]], "sites_fractional": [["Ga", 1.0, 0.4986, 0.6123], ["Ga", 0.169, 0.8347, 0.6074], ["Ga", 0.0004, 0.0086, 0.6078], ["Ga", 0.178, 0.3337, 0.6092], ["Ga", 0.3326, 0.6672, 0.6094], ["Ga", 0.3326, 0.1669, 0.5992], ["Ga", 0.4994, 0.5012, 0.6045], ["Ga", 0.6721, 0.8394, 0.6106], ["Ga", 0.5046, 0.006, 0.6111], ["Ga", 0.6629, 0.3316, 0.6098], ["Ga", 0.8322, 0.6643, 0.6107], ["Ga", 0.8266, 0.1693, 0.6104], ["N", 0.1634, 0.6651, 0.5953], ["N", 0.3361, 0.0007, 0.5941], ["N", 0.166, 0.166, 0.5925], ["N", 0.3332, 0.5034, 0.5935], ["N", 0.502, 0.8359, 0.5966], ["N", 0.4999, 0.3336, 0.5931], ["N", 0.6702, 0.6699, 0.5953], ["N", 0.8342, 0.0054, 0.5949], ["N", 0.6636, 0.17, 0.5939], ["N", 0.8333, 0.499, 0.5965], ["N", 0.9984, 0.8362, 0.5968], ["N", 0.0046, 0.3327, 0.5975], ["Ga", 0.1656, 0.6649, 0.5529], ["Ga", 0.3345, 0.9979, 0.5513], ["Ga", 0.1644, 0.1668, 0.5505], ["Ga", 0.3323, 0.5006, 0.5518], ["Ga", 0.5006, 0.8337, 0.5536], ["Ga", 0.5027, 0.3349, 0.5507], ["Ga", 0.6687, 0.6689, 0.5527], ["Ga", 0.8326, 0.0009, 0.5527], ["Ga", 0.6663, 0.1669, 0.5525], ["Ga", 0.834, 0.4999, 0.5535], ["Ga", 0.9991, 0.8333, 0.5531], ["Ga", 0.0, 0.3332, 0.554], ["N", 0.0, 0.5, 0.5386], ["N", 0.1667, 0.8333, 0.5386], ["N", 0.0, 0.0, 0.5386], ["N", 0.1667, 0.3333, 0.5386], ["N", 0.3333, 0.6667, 0.5386], ["N", 0.3333, 0.1667, 0.5386], ["N", 0.5, 0.5, 0.5386], ["N", 0.6667, 0.8333, 0.5386], ["N", 0.5, 0.0, 0.5386], ["N", 0.6667, 0.3333, 0.5386], ["N", 0.8333, 0.6667, 0.5386], ["N", 0.8333, 0.1667, 0.5386], ["Ga", 0.0, 0.5, 0.4961], ["Ga", 0.1667, 0.8333, 0.4961], ["Ga", 0.0, 0.0, 0.4961], ["Ga", 0.1667, 0.3333, 0.4961], ["Ga", 0.3333, 0.6667, 0.4961], ["Ga", 0.3333, 0.1667, 0.4961], ["Ga", 0.5, 0.5, 0.4961], ["Ga", 0.6667, 0.8333, 0.4961], ["Ga", 0.5, 0.0, 0.4961], ["Ga", 0.6667, 0.3333, 0.4961], ["Ga", 0.8333, 0.6667, 0.4961], ["Ga", 0.8333, 0.1667, 0.4961], ["N", 0.1667, 0.6667, 0.4822], ["N", 0.3333, 1.0, 0.4822], ["N", 0.1667, 0.1667, 0.4822], ["N", 0.3333, 0.5, 0.4822], ["N", 0.5, 0.8333, 0.4822], ["N", 0.5, 0.3333, 0.4822], ["N", 0.6667, 0.6667, 0.4822], ["N", 0.8333, 1.0, 0.4822], ["N", 0.6667, 0.1667, 0.4822], ["N", 0.8333, 0.5, 0.4822], ["N", 0.0, 0.8333, 0.4822], ["N", 1.0, 0.3333, 0.4822], ["Ga", 0.1667, 0.6667, 0.4398], ["Ga", 0.3333, 1.0, 0.4398], ["Ga", 0.1667, 0.1667, 0.4398], ["Ga", 0.3333, 0.5, 0.4398], ["Ga", 0.5, 0.8333, 0.4398], ["Ga", 0.5, 0.3333, 0.4398], ["Ga", 0.6667, 0.6667, 0.4398], ["Ga", 0.8333, 1.0, 0.4398], ["Ga", 0.6667, 0.1667, 0.4398], ["Ga", 0.8333, 0.5, 0.4398], ["Ga", 0.0, 0.8333, 0.4398], ["Ga", 1.0, 0.3333, 0.4398], ["N", 0.0, 0.5, 0.4259], ["N", 0.1667, 0.8333, 0.4259], ["N", 0.0, 0.0, 0.4259], ["N", 0.1667, 0.3333, 0.4259], ["N", 0.3333, 0.6667, 0.4259], ["N", 0.3333, 0.1667, 0.4259], ["N", 0.5, 0.5, 0.4259], ["N", 0.6667, 0.8333, 0.4259], ["N", 0.5, 0.0, 0.4259], ["N", 0.6667, 0.3333, 0.4259], ["N", 0.8333, 0.6667, 0.4259], ["N", 0.8333, 0.1667, 0.4259], ["Ga", 0.0, 0.5, 0.3834], ["Ga", 0.1667, 0.8333, 0.3834], ["Ga", 0.0, 0.0, 0.3834], ["Ga", 0.1667, 0.3333, 0.3834], ["Ga", 0.3333, 0.6667, 0.3834], ["Ga", 0.3333, 0.1667, 0.3834], ["Ga", 0.5, 0.5, 0.3834], ["Ga", 0.6667, 0.8333, 0.3834], ["Ga", 0.5, 0.0, 0.3834], ["Ga", 0.6667, 0.3333, 0.3834], ["Ga", 0.8333, 0.6667, 0.3834], ["Ga", 0.8333, 0.1667, 0.3834], ["N", 0.1667, 0.6667, 0.3695], ["N", 0.3333, 1.0, 0.3695], ["N", 0.1667, 0.1667, 0.3695], ["N", 0.3333, 0.5, 0.3695], ["N", 0.5, 0.8333, 0.3695], ["N", 0.5, 0.3333, 0.3695], ["N", 0.6667, 0.6667, 0.3695], ["N", 0.8333, 1.0, 0.3695], ["N", 0.6667, 0.1667, 0.3695], ["N", 0.8333, 0.5, 0.3695], ["N", 0.0, 0.8333, 0.3695], ["N", 1.0, 0.3333, 0.3695], ["H", 0.3333, 1.0, 0.3474], ["H", 0.1667, 0.1667, 0.3474], ["H", 0.3333, 0.5, 0.3474], ["H", 0.5, 0.8333, 0.3474], ["H", 0.6667, 0.6667, 0.3474], ["H", 0.6667, 0.1667, 0.3474], ["H", 0.8333, 0.5, 0.3474], ["H", 0.0, 0.8333, 0.3474], ["H", 1.0, 0.3333, 0.3474], ["Ga", 0.9952, 0.4963, 0.0018], ["Ga", 0.1727, 0.8364, 0.0015], ["Ga", 0.0075, 0.0014, 0.998], ["Ga", 0.1656, 0.3308, 0.9971], ["Ga", 0.332, 0.6621, 0.9993], ["Ga", 0.3514, 0.1668, 0.9962], ["Ga", 0.5003, 0.4966, 0.0073], ["Ga", 0.6679, 0.8298, 0.0016], ["Ga", 0.5005, 0.9912, 0.0022], ["Ga", 0.674, 0.3319, 0.9968], ["Ga", 0.8367, 0.6657, 0.0009], ["Ga", 0.8301, 0.1546, 0.001], ["N", 0.1641, 0.6632, 0.0146], ["N", 0.3373, 0.0007, 0.0159], ["N", 0.1784, 0.1683, 0.0106], ["N", 0.3319, 0.4955, 0.0132], ["N", 0.5009, 0.824, 0.0152], ["N", 0.5076, 0.3334, 0.013], ["N", 0.668, 0.6628, 0.0146], ["N", 0.8384, 0.9945, 0.0157], ["N", 0.6673, 0.1619, 0.0137], ["N", 0.8299, 0.4986, 0.0148], ["N", 0.003, 0.8336, 0.0133], ["N", 0.9975, 0.3268, 0.0132], ["Ga", 0.1662, 0.6667, 0.0566], ["Ga", 0.3337, 0.0005, 0.057], ["Ga", 0.1688, 0.1668, 0.0545], ["Ga", 0.331, 0.4996, 0.0567], ["Ga", 0.5, 0.8322, 0.0569], ["Ga", 0.5007, 0.3304, 0.0564], ["Ga", 0.6684, 0.6679, 0.0575], ["Ga", 0.8347, 0.9998, 0.057], ["Ga", 0.6669, 0.1663, 0.0561], ["Ga", 0.8322, 0.4993, 0.0566], ["Ga", 0.001, 0.8343, 0.0561], ["Ga", 0.9996, 0.332, 0.056], ["N", 0.0, 0.5, 0.0702], ["N", 0.1667, 0.8333, 0.0702], ["N", 0.0, 0.0, 0.0702], ["N", 0.1667, 0.3333, 0.0702], ["N", 0.3333, 0.6667, 0.0702], ["N", 0.3333, 0.1667, 0.0702], ["N", 0.5, 0.5, 0.0702], ["N", 0.6667, 0.8333, 0.0702], ["N", 0.5, 0.0, 0.0702], ["N", 0.6667, 0.3333, 0.0702], ["N", 0.8333, 0.6667, 0.0702], ["N", 0.8333, 0.1667, 0.0702], ["Ga", 0.0, 0.5, 0.1127], ["Ga", 0.1667, 0.8333, 0.1127], ["Ga", 0.0, 0.0, 0.1127], ["Ga", 0.1667, 0.3333, 0.1127], ["Ga", 0.3333, 0.6667, 0.1127], ["Ga", 0.3333, 0.1667, 0.1127], ["Ga", 0.5, 0.5, 0.1127], ["Ga", 0.6667, 0.8333, 0.1127], ["Ga", 0.5, 0.0, 0.1127], ["Ga", 0.6667, 0.3333, 0.1127], ["Ga", 0.8333, 0.6667, 0.1127], ["Ga", 0.8333, 0.1667, 0.1127], ["N", 0.1667, 0.6667, 0.1266], ["N", 0.3333, 1.0, 0.1266], ["N", 0.1667, 0.1667, 0.1266], ["N", 0.3333, 0.5, 0.1266], ["N", 0.5, 0.8333, 0.1266], ["N", 0.5, 0.3333, 0.1266], ["N", 0.6667, 0.6667, 0.1266], ["N", 0.8333, 1.0, 0.1266], ["N", 0.6667, 0.1667, 0.1266], ["N", 0.8333, 0.5, 0.1266], ["N", 0.0, 0.8333, 0.1266], ["N", 1.0, 0.3333, 0.1266], ["Ga", 0.1667, 0.6667, 0.1691], ["Ga", 0.3333, 1.0, 0.1691], ["Ga", 0.1667, 0.1667, 0.1691], ["Ga", 0.3333, 0.5, 0.1691], ["Ga", 0.5, 0.8333, 0.1691], ["Ga", 0.5, 0.3333, 0.1691], ["Ga", 0.6667, 0.6667, 0.1691], ["Ga", 0.8333, 1.0, 0.1691], ["Ga", 0.6667, 0.1667, 0.1691], ["Ga", 0.8333, 0.5, 0.1691], ["Ga", 0.0, 0.8333, 0.1691], ["Ga", 1.0, 0.3333, 0.1691], ["N", 0.0, 0.5, 0.183], ["N", 0.1667, 0.8333, 0.183], ["N", 0.0, 0.0, 0.183], ["N", 0.1667, 0.3333, 0.183], ["N", 0.3333, 0.6667, 0.183], ["N", 0.3333, 0.1667, 0.183], ["N", 0.5, 0.5, 0.183], ["N", 0.6667, 0.8333, 0.183], ["N", 0.5, 0.0, 0.183], ["N", 0.6667, 0.3333, 0.183], ["N", 0.8333, 0.6667, 0.183], ["N", 0.8333, 0.1667, 0.183], ["Ga", 0.0, 0.5, 0.2254], ["Ga", 0.1667, 0.8333, 0.2254], ["Ga", 0.0, 0.0, 0.2254], ["Ga", 0.1667, 0.3333, 0.2254], ["Ga", 0.3333, 0.6667, 0.2254], ["Ga", 0.3333, 0.1667, 0.2254], ["Ga", 0.5, 0.5, 0.2254], ["Ga", 0.6667, 0.8333, 0.2254], ["Ga", 0.5, 0.0, 0.2254], ["Ga", 0.6667, 0.3333, 0.2254], ["Ga", 0.8333, 0.6667, 0.2254], ["Ga", 0.8333, 0.1667, 0.2254], ["N", 0.1667, 0.6667, 0.2393], ["N", 0.3333, 1.0, 0.2393], ["N", 0.1667, 0.1667, 0.2393], ["N", 0.3333, 0.5, 0.2393], ["N", 0.5, 0.8333, 0.2393], ["N", 0.5, 0.3333, 0.2393], ["N", 0.6667, 0.6667, 0.2393], ["N", 0.8333, 1.0, 0.2393], ["N", 0.6667, 0.1667, 0.2393], ["N", 0.8333, 0.5, 0.2393], ["N", 0.0, 0.8333, 0.2393], ["N", 1.0, 0.3333, 0.2393], ["H", 0.3333, 1.0, 0.2615], ["H", 0.1667, 0.1667, 0.2615], ["H", 0.3333, 0.5, 0.2615], ["H", 0.5, 0.8333, 0.2615], ["H", 0.6667, 0.6667, 0.2615], ["H", 0.6667, 0.1667, 0.2615], ["H", 0.8333, 0.5, 0.2615], ["H", 0.0, 0.8333, 0.2615], ["H", 1.0, 0.3333, 0.2615], ["N", 0.7794, 0.1524, 0.6494], ["Y", 0.4002, 0.6044, 0.7308], ["B", 0.0107, 0.2589, 0.7671], ["B", 0.257, 0.3882, 0.89], ["O", 0.8093, 0.08, 0.962], ["O", 0.7347, 0.2524, 0.7686], ["O", 0.2574, 0.4051, 0.8359], ["O", 0.4308, 0.8884, 0.7668], ["Y", 0.4232, 0.3206, 0.8472], ["B", 0.0965, 0.7466, 0.7985], ["O", 0.9634, 0.5158, 0.7188], ["O", 0.773, 0.5306, 0.7685], ["O", 0.0999, 0.1126, 0.8079], ["O", 0.066, 0.2173, 0.6871], ["Y", 0.6737, 0.6011, 0.8025], ["Y", 0.7348, 0.2287, 0.8868], ["N", 0.4226, 0.1487, 0.958], ["O", 0.8287, 0.8185, 0.8135], ["Y", 0.2461, 0.9062, 0.7462], ["O", 0.0837, 0.9669, 0.7503], ["B", 0.3139, 0.8057, 0.9595], ["N", 0.298, 0.6728, 0.9596], ["B", 0.8335, 0.9646, 0.9591], ["O", 0.6164, 0.6077, 0.9339], ["O", 0.8773, 0.2969, 0.8472], ["O", 0.6102, 0.7769, 0.7137], ["Y", 0.8, 0.455, 0.6792], ["O", 0.8368, 0.6607, 0.6521], ["O", 0.5343, 0.577, 0.7662], ["O", 0.9901, 0.4854, 0.6528], ["O", 0.5422, 0.6266, 0.8364], ["O", 0.4764, 0.1231, 0.8085], ["O", 0.4246, 0.163, 0.7602], ["Y", 0.4527, 0.1729, 0.6763], ["O", 0.3867, 0.9985, 0.7096], ["Y", 0.0307, 0.2457, 0.839], ["O", 0.3083, 0.6496, 0.6489], ["Y", 0.7074, 0.1944, 0.8153], ["B", 0.3732, 0.4288, 0.6616], ["O", 0.6602, 0.0586, 0.6941], ["B", 0.4544, 0.2092, 0.7896], ["O", 0.791, 0.0542, 0.807], ["Y", 0.1577, 0.4606, 0.6752], ["O", 0.7103, 0.847, 0.6498], ["Y", 0.1241, 0.5203, 0.932], ["O", 0.6066, 0.2836, 0.7101], ["B", 0.6463, 0.0804, 0.6635], ["N", 0.9641, 0.1622, 0.7464], ["B", 0.7273, 0.4749, 0.8576], ["N", 0.5045, 0.0202, 0.6521], ["N", 0.0697, 0.6978, 0.7721], ["O", 0.8282, 0.6911, 0.9601], ["B", 0.3645, 0.0023, 0.9573], ["O", 0.7218, 0.5686, 0.7087], ["O", 0.8027, 0.028, 0.9036], ["B", 0.1856, 0.0994, 0.8247], ["B", 0.8496, 0.9559, 0.8877], ["B", 0.0977, 0.6385, 0.7122], ["N", 0.897, 0.3273, 0.9227], ["B", 0.7125, 0.7048, 0.951], ["O", 0.2246, 0.1281, 0.6818], ["Y", 0.3196, 0.4405, 0.7898], ["O", 0.1277, 0.873, 0.8864], ["O", 0.6015, 0.0401, 0.8523], ["N", 0.7955, 0.6128, 0.8551], ["O", 0.3076, 0.3649, 0.7456], ["N", 0.6967, 0.3105, 0.9568], ["B", 0.5689, 0.1959, 0.9434], ["Y", 0.9672, 0.8358, 0.8518], ["Y", 0.3192, 0.8213, 0.6763], ["N", 0.7044, 0.83, 0.9598], ["O", 0.0301, 0.0537, 0.6488], ["Y", 0.5579, 0.4064, 0.7449], ["O", 0.1457, 0.2544, 0.8893], ["Y", 0.0013, 0.193, 0.9294], ["O", 0.2706, 0.7715, 0.8735], ["O", 0.7742, 0.8101, 0.7516], ["N", 0.3881, 0.4847, 0.6897], ["Y", 0.6225, 0.6244, 0.8879], ["O", 0.8504, 0.8558, 0.703], ["N", 0.6335, 0.3406, 0.861], ["O", 0.188, 0.8595, 0.6469], ["O", 0.9492, 0.4845, 0.9628], ["O", 0.4282, 0.8105, 0.8171], ["N", 0.0931, 0.7661, 0.7067], ["Y", 0.3547, 0.6274, 0.8566], ["Y", 0.8439, 0.0417, 0.6786], ["Y", 0.9038, 0.71, 0.7379], ["N", 0.2184, 0.8711, 0.9592], ["Y", 0.0214, 0.8277, 0.9319], ["O", 0.1301, 0.8059, 0.8234], ["B", 0.8412, 0.3672, 0.9465], ["O", 0.6311, 0.3325, 0.6492], ["N", 0.2223, 0.6299, 0.7105], ["Y", 0.6648, 0.8847, 0.8368], ["Y", 0.5883, 0.1027, 0.7364], ["O", 0.3988, 0.4315, 0.886], ["N", 0.2389, 0.3185, 0.6479], ["Y", 0.5842, 0.9216, 0.9259], ["O", 0.2295, 0.4968, 0.8932], ["B", 0.1474, 0.1848, 0.6656], ["B", 0.1645, 0.7704, 0.8896], ["Y", 0.9279, 0.449, 0.7648], ["Y", 0.3771, 0.9608, 0.8432], ["N", 0.0546, 0.3542, 0.7884], ["B", 0.7403, 0.8164, 0.7236], ["N", 0.5714, 0.1149, 0.9194], ["O", 0.8547, 0.8385, 0.8969], ["Y", 0.6358, 0.6544, 0.6752], ["O", 0.1489, 0.35, 0.9581], ["N", 0.4488, 0.9343, 0.9626], ["O", 0.0869, 0.6754, 0.9104], ["N", 0.9758, 0.9937, 0.956], ["N", 0.2601, 0.0909, 0.8454], ["O", 0.5524, 0.7765, 0.8832], ["B", 0.3999, 0.7824, 0.7866], ["O", 0.8951, 0.9994, 0.8596], ["Y", 0.9098, 0.9834, 0.7793], ["Y", 0.022, 0.8545, 0.6708], ["Y", 0.1598, 0.1732, 0.7269], ["O", 0.4945, 0.4898, 0.6442], ["O", 0.3387, 0.6464, 0.7781], ["N", 0.4713, 0.3423, 0.7984]]}, "structure_after_r2scan": {"lattice_angstrom": [[9.567, 5.524, 0.0], [-9.567, 5.524, 0.0], [0.0, 0.0, 46.084]], "sites_fractional": [["Ga", 0.9991, 0.4996, 0.6123], ["Ga", 0.1682, 0.8358, 0.6077], ["Ga", 0.9997, 0.01, 0.6079], ["Ga", 0.1777, 0.335, 0.6093], ["Ga", 0.3316, 0.6684, 0.6095], ["Ga", 0.3322, 0.1682, 0.5998], ["Ga", 0.499, 0.5026, 0.6048], ["Ga", 0.6711, 0.8402, 0.6105], ["Ga", 0.5039, 0.0075, 0.6112], ["Ga", 0.6628, 0.3328, 0.6102], ["Ga", 0.8323, 0.6659, 0.611], ["Ga", 0.8258, 0.1703, 0.6105], ["N", 0.1627, 0.6665, 0.5953], ["N", 0.3353, 0.0018, 0.5941], ["N", 0.1656, 0.1672, 0.5925], ["N", 0.333, 0.5046, 0.5936], ["N", 0.5012, 0.837, 0.5965], ["N", 0.4998, 0.3351, 0.5933], ["N", 0.67, 0.6709, 0.5953], ["N", 0.8336, 0.0063, 0.5948], ["N", 0.6631, 0.1715, 0.5938], ["N", 0.8328, 0.5002, 0.5965], ["N", 0.9981, 0.8376, 0.5966], ["N", 0.0043, 0.334, 0.5974], ["Ga", 0.1655, 0.6651, 0.5531], ["Ga", 0.3345, 0.9982, 0.5516], ["Ga", 0.1645, 0.1668, 0.5507], ["Ga", 0.3323, 0.5008, 0.552], ["Ga", 0.5005, 0.8339, 0.5537], ["Ga", 0.5026, 0.335, 0.5511], ["Ga", 0.6688, 0.669, 0.5529], ["Ga", 0.8325, 0.0011, 0.5529], ["Ga", 0.6661, 0.1671, 0.5526], ["Ga", 0.8339, 0.5, 0.5537], ["Ga", 0.9989, 0.8335, 0.5533], ["Ga", 0.0, 0.3334, 0.5542], ["N", 0.0, 0.5, 0.5386], ["N", 0.1667, 0.8333, 0.5386], ["N", 0.0, 0.0, 0.5386], ["N", 0.1667, 0.3333, 0.5386], ["N", 0.3333, 0.6667, 0.5386], ["N", 0.3333, 0.1667, 0.5386], ["N", 0.5, 0.5, 0.5386], ["N", 0.6667, 0.8333, 0.5386], ["N", 0.5, 0.0, 0.5386], ["N", 0.6667, 0.3333, 0.5386], ["N", 0.8333, 0.6667, 0.5386], ["N", 0.8333, 0.1667, 0.5386], ["Ga", 0.0, 0.5, 0.4961], ["Ga", 0.1667, 0.8333, 0.4961], ["Ga", 0.0, 0.0, 0.4961], ["Ga", 0.1667, 0.3333, 0.4961], ["Ga", 0.3333, 0.6667, 0.4961], ["Ga", 0.3333, 0.1667, 0.4961], ["Ga", 0.5, 0.5, 0.4961], ["Ga", 0.6667, 0.8333, 0.4961], ["Ga", 0.5, 0.0, 0.4961], ["Ga", 0.6667, 0.3333, 0.4961], ["Ga", 0.8333, 0.6667, 0.4961], ["Ga", 0.8333, 0.1667, 0.4961], ["N", 0.1667, 0.6667, 0.4822], ["N", 0.3333, 1.0, 0.4822], ["N", 0.1667, 0.1667, 0.4822], ["N", 0.3333, 0.5, 0.4822], ["N", 0.5, 0.8333, 0.4822], ["N", 0.5, 0.3333, 0.4822], ["N", 0.6667, 0.6667, 0.4822], ["N", 0.8333, 1.0, 0.4822], ["N", 0.6667, 0.1667, 0.4822], ["N", 0.8333, 0.5, 0.4822], ["N", 0.0, 0.8333, 0.4822], ["N", 1.0, 0.3333, 0.4822], ["Ga", 0.1667, 0.6667, 0.4398], ["Ga", 0.3333, 1.0, 0.4398], ["Ga", 0.1667, 0.1667, 0.4398], ["Ga", 0.3333, 0.5, 0.4398], ["Ga", 0.5, 0.8333, 0.4398], ["Ga", 0.5, 0.3333, 0.4398], ["Ga", 0.6667, 0.6667, 0.4398], ["Ga", 0.8333, 1.0, 0.4398], ["Ga", 0.6667, 0.1667, 0.4398], ["Ga", 0.8333, 0.5, 0.4398], ["Ga", 0.0, 0.8333, 0.4398], ["Ga", 1.0, 0.3333, 0.4398], ["N", 0.0, 0.5, 0.4259], ["N", 0.1667, 0.8333, 0.4259], ["N", 0.0, 0.0, 0.4259], ["N", 0.1667, 0.3333, 0.4259], ["N", 0.3333, 0.6667, 0.4259], ["N", 0.3333, 0.1667, 0.4259], ["N", 0.5, 0.5, 0.4259], ["N", 0.6667, 0.8333, 0.4259], ["N", 0.5, 0.0, 0.4259], ["N", 0.6667, 0.3333, 0.4259], ["N", 0.8333, 0.6667, 0.4259], ["N", 0.8333, 0.1667, 0.4259], ["Ga", 0.0, 0.5, 0.3834], ["Ga", 0.1667, 0.8333, 0.3834], ["Ga", 0.0, 0.0, 0.3834], ["Ga", 0.1667, 0.3333, 0.3834], ["Ga", 0.3333, 0.6667, 0.3834], ["Ga", 0.3333, 0.1667, 0.3834], ["Ga", 0.5, 0.5, 0.3834], ["Ga", 0.6667, 0.8333, 0.3834], ["Ga", 0.5, 0.0, 0.3834], ["Ga", 0.6667, 0.3333, 0.3834], ["Ga", 0.8333, 0.6667, 0.3834], ["Ga", 0.8333, 0.1667, 0.3834], ["N", 0.1667, 0.6667, 0.3695], ["N", 0.3333, 1.0, 0.3695], ["N", 0.1667, 0.1667, 0.3695], ["N", 0.3333, 0.5, 0.3695], ["N", 0.5, 0.8333, 0.3695], ["N", 0.5, 0.3333, 0.3695], ["N", 0.6667, 0.6667, 0.3695], ["N", 0.8333, 1.0, 0.3695], ["N", 0.6667, 0.1667, 0.3695], ["N", 0.8333, 0.5, 0.3695], ["N", 0.0, 0.8333, 0.3695], ["N", 1.0, 0.3333, 0.3695], ["H", 0.3333, 1.0, 0.3474], ["H", 0.1667, 0.1667, 0.3474], ["H", 0.3333, 0.5, 0.3474], ["H", 0.5, 0.8333, 0.3474], ["H", 0.6667, 0.6667, 0.3474], ["H", 0.6667, 0.1667, 0.3474], ["H", 0.8333, 0.5, 0.3474], ["H", 0.0, 0.8333, 0.3474], ["H", 1.0, 0.3333, 0.3474], ["Ga", 0.9948, 0.4973, 0.0015], ["Ga", 0.1715, 0.8369, 0.001], ["Ga", 0.0063, 0.0027, 0.9977], ["Ga", 0.164, 0.3318, 0.9966], ["Ga", 0.3309, 0.6632, 0.9989], ["Ga", 0.35, 0.1678, 0.9961], ["Ga", 0.4996, 0.4974, 0.0066], ["Ga", 0.667, 0.8309, 0.0011], ["Ga", 0.4999, 0.9922, 0.0018], ["Ga", 0.6735, 0.3335, 0.9966], ["Ga", 0.8361, 0.6666, 0.0003], ["Ga", 0.8295, 0.156, 0.0005], ["N", 0.1631, 0.6643, 0.0146], ["N", 0.3365, 0.0011, 0.0157], ["N", 0.1772, 0.1695, 0.0106], ["N", 0.3311, 0.4965, 0.013], ["N", 0.5004, 0.8253, 0.015], ["N", 0.5069, 0.3341, 0.013], ["N", 0.6675, 0.664, 0.0143], ["N", 0.8373, 0.9955, 0.0155], ["N", 0.6665, 0.1629, 0.0135], ["N", 0.8294, 0.4999, 0.0147], ["N", 0.0026, 0.8347, 0.0132], ["N", 0.9966, 0.3279, 0.0132], ["Ga", 0.1659, 0.6668, 0.0564], ["Ga", 0.3335, 0.0004, 0.0568], ["Ga", 0.1686, 0.167, 0.0544], ["Ga", 0.3308, 0.4996, 0.0564], ["Ga", 0.4999, 0.8324, 0.0567], ["Ga", 0.5008, 0.3307, 0.0562], ["Ga", 0.6683, 0.668, 0.0571], ["Ga", 0.8346, 1.0, 0.0567], ["Ga", 0.6668, 0.1663, 0.0559], ["Ga", 0.8322, 0.4996, 0.0564], ["Ga", 0.0009, 0.8344, 0.0559], ["Ga", 0.9994, 0.3321, 0.0558], ["N", 0.0, 0.5, 0.0702], ["N", 0.1667, 0.8333, 0.0702], ["N", 0.0, 0.0, 0.0702], ["N", 0.1667, 0.3333, 0.0702], ["N", 0.3333, 0.6667, 0.0702], ["N", 0.3333, 0.1667, 0.0702], ["N", 0.5, 0.5, 0.0702], ["N", 0.6667, 0.8333, 0.0702], ["N", 0.5, 0.0, 0.0702], ["N", 0.6667, 0.3333, 0.0702], ["N", 0.8333, 0.6667, 0.0702], ["N", 0.8333, 0.1667, 0.0702], ["Ga", 0.0, 0.5, 0.1127], ["Ga", 0.1667, 0.8333, 0.1127], ["Ga", 0.0, 0.0, 0.1127], ["Ga", 0.1667, 0.3333, 0.1127], ["Ga", 0.3333, 0.6667, 0.1127], ["Ga", 0.3333, 0.1667, 0.1127], ["Ga", 0.5, 0.5, 0.1127], ["Ga", 0.6667, 0.8333, 0.1127], ["Ga", 0.5, 0.0, 0.1127], ["Ga", 0.6667, 0.3333, 0.1127], ["Ga", 0.8333, 0.6667, 0.1127], ["Ga", 0.8333, 0.1667, 0.1127], ["N", 0.1667, 0.6667, 0.1266], ["N", 0.3333, 1.0, 0.1266], ["N", 0.1667, 0.1667, 0.1266], ["N", 0.3333, 0.5, 0.1266], ["N", 0.5, 0.8333, 0.1266], ["N", 0.5, 0.3333, 0.1266], ["N", 0.6667, 0.6667, 0.1266], ["N", 0.8333, 1.0, 0.1266], ["N", 0.6667, 0.1667, 0.1266], ["N", 0.8333, 0.5, 0.1266], ["N", 0.0, 0.8333, 0.1266], ["N", 1.0, 0.3333, 0.1266], ["Ga", 0.1667, 0.6667, 0.1691], ["Ga", 0.3333, 1.0, 0.1691], ["Ga", 0.1667, 0.1667, 0.1691], ["Ga", 0.3333, 0.5, 0.1691], ["Ga", 0.5, 0.8333, 0.1691], ["Ga", 0.5, 0.3333, 0.1691], ["Ga", 0.6667, 0.6667, 0.1691], ["Ga", 0.8333, 1.0, 0.1691], ["Ga", 0.6667, 0.1667, 0.1691], ["Ga", 0.8333, 0.5, 0.1691], ["Ga", 0.0, 0.8333, 0.1691], ["Ga", 1.0, 0.3333, 0.1691], ["N", 0.0, 0.5, 0.183], ["N", 0.1667, 0.8333, 0.183], ["N", 0.0, 0.0, 0.183], ["N", 0.1667, 0.3333, 0.183], ["N", 0.3333, 0.6667, 0.183], ["N", 0.3333, 0.1667, 0.183], ["N", 0.5, 0.5, 0.183], ["N", 0.6667, 0.8333, 0.183], ["N", 0.5, 0.0, 0.183], ["N", 0.6667, 0.3333, 0.183], ["N", 0.8333, 0.6667, 0.183], ["N", 0.8333, 0.1667, 0.183], ["Ga", 0.0, 0.5, 0.2254], ["Ga", 0.1667, 0.8333, 0.2254], ["Ga", 0.0, 0.0, 0.2254], ["Ga", 0.1667, 0.3333, 0.2254], ["Ga", 0.3333, 0.6667, 0.2254], ["Ga", 0.3333, 0.1667, 0.2254], ["Ga", 0.5, 0.5, 0.2254], ["Ga", 0.6667, 0.8333, 0.2254], ["Ga", 0.5, 0.0, 0.2254], ["Ga", 0.6667, 0.3333, 0.2254], ["Ga", 0.8333, 0.6667, 0.2254], ["Ga", 0.8333, 0.1667, 0.2254], ["N", 0.1667, 0.6667, 0.2393], ["N", 0.3333, 1.0, 0.2393], ["N", 0.1667, 0.1667, 0.2393], ["N", 0.3333, 0.5, 0.2393], ["N", 0.5, 0.8333, 0.2393], ["N", 0.5, 0.3333, 0.2393], ["N", 0.6667, 0.6667, 0.2393], ["N", 0.8333, 1.0, 0.2393], ["N", 0.6667, 0.1667, 0.2393], ["N", 0.8333, 0.5, 0.2393], ["N", 0.0, 0.8333, 0.2393], ["N", 1.0, 0.3333, 0.2393], ["H", 0.3333, 1.0, 0.2615], ["H", 0.1667, 0.1667, 0.2615], ["H", 0.3333, 0.5, 0.2615], ["H", 0.5, 0.8333, 0.2615], ["H", 0.6667, 0.6667, 0.2615], ["H", 0.6667, 0.1667, 0.2615], ["H", 0.8333, 0.5, 0.2615], ["H", 0.0, 0.8333, 0.2615], ["H", 1.0, 0.3333, 0.2615], ["N", 0.7789, 0.1563, 0.6493], ["Y", 0.399, 0.608, 0.7308], ["B", 0.0093, 0.2668, 0.7672], ["B", 0.2568, 0.389, 0.8895], ["O", 0.8078, 0.0823, 0.9618], ["O", 0.725, 0.2622, 0.7692], ["O", 0.2558, 0.4102, 0.8359], ["O", 0.4255, 0.8931, 0.7673], ["Y", 0.4155, 0.3101, 0.847], ["B", 0.0921, 0.7467, 0.7985], ["O", 0.9615, 0.5179, 0.7189], ["O", 0.7714, 0.5384, 0.7692], ["O", 0.0981, 0.1285, 0.8054], ["O", 0.0628, 0.2195, 0.6867], ["Y", 0.6727, 0.6096, 0.8029], ["Y", 0.732, 0.2341, 0.8866], ["N", 0.4199, 0.1502, 0.9579], ["O", 0.8367, 0.8246, 0.8122], ["Y", 0.2432, 0.9125, 0.7463], ["O", 0.0785, 0.971, 0.7497], ["B", 0.3125, 0.8076, 0.9594], ["N", 0.2932, 0.6738, 0.9598], ["B", 0.8318, 0.9669, 0.9591], ["O", 0.6174, 0.6111, 0.9333], ["O", 0.8719, 0.2936, 0.847], ["O", 0.6076, 0.7817, 0.7126], ["Y", 0.7996, 0.4595, 0.6797], ["O", 0.8382, 0.6654, 0.6521], ["O", 0.5327, 0.5819, 0.7661], ["O", 0.988, 0.4875, 0.6526], ["O", 0.5433, 0.6437, 0.836], ["O", 0.4674, 0.1288, 0.8103], ["O", 0.4197, 0.165, 0.7611], ["Y", 0.4505, 0.1769, 0.6768], ["O", 0.3853, 0.0031, 0.7097], ["Y", 0.03, 0.2504, 0.8388], ["O", 0.3049, 0.6518, 0.6488], ["Y", 0.6991, 0.1978, 0.8156], ["B", 0.3717, 0.4318, 0.6617], ["O", 0.6609, 0.0694, 0.6942], ["B", 0.4481, 0.2129, 0.7902], ["O", 0.7708, 0.0489, 0.8052], ["Y", 0.1554, 0.4631, 0.6756], ["O", 0.7065, 0.8492, 0.6496], ["Y", 0.1218, 0.5234, 0.9314], ["O", 0.6025, 0.2882, 0.7105], ["B", 0.6456, 0.0865, 0.6634], ["N", 0.9627, 0.1714, 0.7461], ["B", 0.7219, 0.478, 0.8567], ["N", 0.5034, 0.0242, 0.652], ["N", 0.0679, 0.7036, 0.7717], ["O", 0.8279, 0.694, 0.9598], ["B", 0.3618, 0.0037, 0.957], ["O", 0.7211, 0.573, 0.709], ["O", 0.8021, 0.0333, 0.9027], ["B", 0.1742, 0.1016, 0.8224], ["B", 0.8483, 0.9615, 0.8864], ["B", 0.0957, 0.6415, 0.7124], ["N", 0.8949, 0.3288, 0.9226], ["B", 0.712, 0.7077, 0.9506], ["O", 0.219, 0.1272, 0.6819], ["Y", 0.3161, 0.4442, 0.7896], ["O", 0.1285, 0.8759, 0.8858], ["O", 0.5925, 0.0421, 0.8527], ["N", 0.7891, 0.6164, 0.8545], ["O", 0.3064, 0.3681, 0.7457], ["N", 0.6941, 0.313, 0.9565], ["B", 0.5655, 0.1983, 0.9431], ["Y", 0.9657, 0.8398, 0.851], ["Y", 0.3188, 0.8245, 0.6765], ["N", 0.7031, 0.8322, 0.9595], ["O", 0.027, 0.0565, 0.6484], ["Y", 0.5584, 0.4105, 0.7461], ["O", 0.1456, 0.2549, 0.8887], ["Y", 0.9993, 0.1957, 0.9286], ["O", 0.2648, 0.7678, 0.874], ["O", 0.7694, 0.8165, 0.7511], ["N", 0.3858, 0.4875, 0.6897], ["Y", 0.6179, 0.6272, 0.8873], ["O", 0.8474, 0.8594, 0.7027], ["N", 0.6315, 0.3419, 0.8594], ["O", 0.1867, 0.8622, 0.647], ["O", 0.9477, 0.4859, 0.9628], ["O", 0.4179, 0.8137, 0.8174], ["N", 0.0903, 0.7687, 0.707], ["Y", 0.3501, 0.6293, 0.8564], ["Y", 0.8405, 0.0444, 0.6787], ["Y", 0.9021, 0.7176, 0.7385], ["N", 0.2166, 0.8737, 0.9587], ["Y", 0.0183, 0.8323, 0.9308], ["O", 0.1234, 0.7991, 0.8241], ["B", 0.8392, 0.369, 0.9463], ["O", 0.6308, 0.336, 0.6494], ["N", 0.2204, 0.6327, 0.7104], ["Y", 0.6553, 0.8903, 0.8371], ["Y", 0.5852, 0.1083, 0.7367], ["O", 0.3985, 0.4331, 0.8847], ["N", 0.2385, 0.3193, 0.6479], ["Y", 0.5835, 0.9273, 0.9249], ["O", 0.2284, 0.4967, 0.8933], ["B", 0.1441, 0.1861, 0.6656], ["B", 0.1588, 0.769, 0.8895], ["Y", 0.9243, 0.4548, 0.765], ["Y", 0.3654, 0.959, 0.8439], ["N", 0.0491, 0.3594, 0.7889], ["B", 0.7372, 0.8213, 0.723], ["N", 0.5664, 0.1168, 0.919], ["O", 0.8547, 0.8451, 0.8959], ["Y", 0.6363, 0.6578, 0.6752], ["O", 0.1444, 0.351, 0.9579], ["N", 0.4469, 0.9362, 0.9624], ["O", 0.0776, 0.6748, 0.9101], ["N", 0.9744, 0.9968, 0.956], ["N", 0.2394, 0.0822, 0.8436], ["O", 0.5474, 0.7799, 0.884], ["B", 0.3939, 0.7861, 0.7869], ["O", 0.8911, 0.0036, 0.8582], ["Y", 0.9019, 0.9894, 0.7789], ["Y", 0.0243, 0.8616, 0.6715], ["Y", 0.1562, 0.1784, 0.7269], ["O", 0.4931, 0.4956, 0.6443], ["O", 0.3369, 0.6508, 0.7782], ["N", 0.4661, 0.347, 0.7987]]}, "definitions": "The barrier for holes is the channel's valence edge less the insulator's, and that for electrons is the insulator's conduction edge less the channel's. By our own rule, the glass's valence edge passes over one filled level for every 20 anions, which in oxides usually puts it 0.2 to 0.7 eV under the highest, and with nitrogen can put it further. Its conduction edge passes over up to as many empty levels that are spread over fewer than ten atoms.", "run_times": ["r²SCAN and HSE06 on the channel's crystal (4 atoms): 11 s on 16 vCPUs (Intel Xeon).", "melt, quench and vibrations of the glass with PET-MAD, 6 runs (115 atoms): 1,959 to 2,576 s each on 4 vCPUs (AMD EPYC).", "r²SCAN relaxation of the glass in the DFT code, 6 runs (115 atoms): 217 to 849 s each on 16 vCPUs (Intel Xeon).", "levels of the glass in the DFT code, once with HSE06 and twice with dielectric-dependent PBE0, 6 runs (115 atoms): 375 to 1,295 s each on 16 vCPUs (Intel Xeon).", "melt and quench of the insulator on the channel with PET-MAD, 10 runs (291 atoms): 919 to 2,145 s each on 16 vCPUs (AMD EPYC).", "r²SCAN relaxation of the stack in the DFT code, 10 runs (381 atoms): 495 to 1,134 s each on 16 vCPUs (Intel Xeon)."]}